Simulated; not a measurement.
{"formula": "La2ZnSi", "space_group": "P2_1/m", "property": "a calculation that gave no result", "of": {"calculation": "magnetocrystalline anisotropy", "settings": {"functional": "r2SCAN", "self-consistent": false}}, "method": {"name": "magnetocrystalline anisotropy, for the crystal as relaxed in r²SCAN", "program": "dft"}, "caution": "The crystal's structure or ground state is in some doubt; see the notes after the results.", "structure": {"cell": {"a": 6.169, "b": 4.18, "c": 8.824, "beta": 109.26}, "sites": [["La", "2e", 0.2085, 0.25, 0.4182], ["La", "2e", 0.7165, 0.25, 0.9379], ["Zn", "2e", 0.1706, 0.25, 0.7743], ["Si", "2e", 0.6425, 0.25, 0.292]], "relaxed_in": "r²SCAN", "starting_structure": "a calculated one from the Alexandria database"}, "ground_state": {"method": "r²SCAN", "program": "dft", "energy_above_hull_meV_per_atom": 15, "magnetic_order": "ferromagnetic", "kind_of_order_is_decided_in_this_method": false}, "notes_on_the_results": {"notes": ["The anisotropy is not settled, since the spins' response to spin–orbit coupling could not be solved.", "The remaining notes are on the crystal's structure and ground state.", "Learned potentials relaxed some other structures of this formula and put them higher, and DFT didn't calculate them, so one may still be lower.", "The magnetic order is undecided, since a rougher run with opposed spins, which are slight within the atomic spheres, ended near or below parallel spins and wasn't followed up. DFT often gives a metal weak moments that the real one lacks, so this one's may not be real."]}, "run_times": {"this_calculation": ["r²SCAN single point with force-theorem magnetic anisotropy, stopped by an error, 2 runs (8 atoms, 200 k-points, spin-polarised): 51 s to 1.8 min each on 16 vCPUs (AMD EPYC)."]}}